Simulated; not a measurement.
{"formula": "Cs2AgBiBr6", "space_group": "Fm-3m", "property": "the optical frequencies, with the atoms that move in each", "method": {"name": "lattice dynamics at Γ, starting from the crystal as relaxed in PBEsol", "program": "our DFT code", "run_in": "PBEsol", "as_run": ["Our DFT code calculated the vibrations at Γ by perturbation theory in PBEsol, for the relaxed crystal."], "in_general": "The harmonic frequencies at the zone centre of the primitive cell are calculated in the ground state's own method and magnetic order, for a metal or an insulator. They leave out the longitudinal shift, anharmonicity and the rest of the zone, so they can't show that a crystal is stable. Against 15 or more crystals' measurements, r²SCAN's and HSE06's highest frequency was typically 2 or 3% off, more if soft. Our DFT code gives the force constants, or VASP the forces on displaced atoms, from which our own scripts take them. The scripts impose the crystal's symmetry and the acoustic sum rule, and find the modes."}, "notes": ["Our DFT code calculated the vibrations at Γ by perturbation theory in PBEsol, for the relaxed crystal."], "caution": "Some of these results are doubtful; see the notes after them.", "values": {"lowest_optical_vibration_at_Γ_in_cm⁻¹": -18, "highest_vibration_at_Γ_without_the_longitudinal_shift_in_cm⁻¹": 175}, "structure": {"cell": {"a": 11.188}, "sites": [["Cs", "8c", 0.25, 0.25, 0.25], ["Ag", "4a", 0, 0, 0], ["Bi", "4b", 0.5, 0.5, 0.5], ["Br", "24e", 0.2461, 0, 0]], "relaxed_in": "PBEsol", "starting_structure": "a calculated one from the Materials Project"}, "notes_on_the_results": {"notes": ["Optical vibrations at Γ in cm⁻¹, each with the element that has the largest share of its kinetic energy: 18i (×3, 100% Br), 31 (×3, 100% Cs), 31 (×3, 75% Cs), 38 (×3, 100% Br), 50 (×3, 65% Br), 63 (×3, 100% Br), 101 (×3, 61% Ag), 133 (×2, 100% Br), 145 (×3, 72% Br), 175 (100% Br). In a polar crystal these are the transverse frequencies.", "The lowest frequency is too near zero to tell whether the crystal would distort, since for such a vibration a real one under 20 cm⁻¹ can't be told from an imaginary one.", "With an imaginary vibration, no element's frequency in step with its copies is given, nor the root mean square of all."], "on_the_method": {"caveats": ["The lowest frequency is too near zero to tell whether the crystal would distort, since for such a vibration a real one under 20 cm⁻¹ can't be told from an imaginary one."]}}, "run_times": {"this_calculation": ["Our DFT code, PBEsol DFPT Γ-point phonons with their ground state (10 atoms, 4×4×4 k-mesh): 1.8 min on 16 vCPUs (Intel Xeon)."]}}